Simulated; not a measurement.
{"formula": "K2NaRhBr6", "space_group": "P2_1/c", "property": "relaxed structure and formation energy", "method": {"name": "r²SCAN+rVV10", "program": "dft"}, "notes": ["A learned potential took the relaxation's first steps, and DFT finished it. No distortion of lower symmetry was looked for, except any that an order of spins or orbitals brings, so the crystal may be unstable against one.", "The hull is built from a list of measured and predicted phases of these elements, in the same method. Most of those were relaxed by a learned potential and then loosely by DFT, which in a few left the potential's cell as it was.", "In our tests the cohesive energies of 22 transition metals missed by 0.4 eV per atom on average, and a compound carries its elements' errors in proportion.", "A label such as Br1 counts that element's sites, in the structure's order.", "The formation energy is relative to bcc K, bcc Na, fcc Rh and solid Br₂.", "Our list of phases has no other structure of this formula, so none was compared.", "In our tests on compounds of Rh, Ir, Pd, Pt or Au with oxygen or a halogen, the gap in r²SCAN+rVV10 was typically 30 to 50% narrower than HSE06's, which may itself be too wide."], "values": {"formation_energy_eV_per_atom": -1.353, "energy_above_hull_meV_per_atom": 24, "cohesive_energy_eV_per_atom": 3.12, "band_gap_eV": 1.67, "gap_is_direct": true, "least_direct_gap_eV": 1.67, "density_g_per_cm3": 3.98, "volume_Å3_per_atom": 28.54, "magnetic_order": "none", "dimensions_of_bonding": 3, "is_polar": false, "nearest_neighbours_Å": {"Rh–Br": 2.5, "Na–Br": 2.88, "K–Br": 3.22}, "neighbours": {"K": "8 Br at 3.22 to 3.62 Å [1 more Br at 4.09 Å]", "Na": "6 Br (2 at 2.88, 2 at 2.89 and 2 at 2.91 Å) [NaBr₆ octahedron]", "Rh": "6 Br (4 at 2.50 and 2 at 2.51 Å) [RhBr₆ octahedron]", "Br1": "1 Rh at 2.50 Å, 1 Na at 2.88 Å and 2 K at 3.26 Å", "Br2": "1 Rh at 2.51 Å, 1 Na at 2.91 Å and 3 K (1 at 3.22, 1 at 3.40 and 1 at 3.62 Å)", "Br3": "1 Rh at 2.50 Å, 1 Na at 2.89 Å and 3 K (1 at 3.31, 1 at 3.48 and 1 at 3.50 Å)"}, "lowest_mixture_of_other_formulas": [{"formula": "K3RhBr6", "space_group": "P2_1/c", "share_of_atoms": 0.667, "formation_energy_eV_per_atom": -1.413, "structure_is_by_analogy": true}, {"formula": "NaBr", "space_group": "Fm-3m", "share_of_atoms": 0.2, "formation_energy_eV_per_atom": -1.8, "structure_is_from": "the Materials Project"}, {"formula": "RhBr3", "space_group": "C2/m", "share_of_atoms": 0.133, "formation_energy_eV_per_atom": -0.563, "structure_is_from": "the Materials Project"}], "energy_above_that_mixture_meV_per_atom": 24}, "structure": {"cell": {"a": 7.248, "b": 7.514, "c": 12.759, "beta": 124.78}, "sites": [["K", "4e", 0.2771, 0.0765, 0.7519], ["Na", "2a", 0, 0, 0], ["Rh", "2d", 0.5, 0, 0.5], ["Br", "4e", 0.1853, 0.0024, 0.2684], ["Br", "4e", 0.2573, 0.6785, 0.0426], ["Br", "4e", 0.3614, 0.217, 0.0362]], "relaxed_in": "r²SCAN+rVV10", "before_relaxation": {"source": "a calculated one from the Alexandria database", "space_group": "P2_1/c", "cell": {"a": 7.482, "b": 7.669, "c": 13.024, "beta": 124.9}, "sites": [["K", "4e", 0.2722, 0.0713, 0.752], ["Na", "2a", 0, 0, 0], ["Rh", "2d", 0.5, 0, 0.5], ["Br", "4e", 0.1865, 0.007, 0.2713], ["Br", "4e", 0.2678, 0.68, 0.0446], ["Br", "4e", 0.3638, 0.2228, 0.0392]]}}, "notes_on_the_results": {"notes": ["Through its 6 Br, Na shares corners with 6 Rh. Through its 6 Br, Rh shares corners with 6 Na. That count leaves out K.", "No moments survive from a start with parallel spins.", "The band gap is direct, at Γ. The valence bands are as high at the zone-boundary point k = (0.5, 0.5, −0.5), to within 0.01 eV. Here k is in the reciprocal axes of the conventional cell."], "on_the_method": {"known_error": "On compounds with a large volume per atom in our tests, it missed measured formation enthalpies by 0.06 eV per atom and volumes by 1.7% on average. Its competing phases and elements may have used any of our builds. Put on one zero, their energies agreed within 0.13 meV per atom in nine of ten, but about one magnetic run in fifty ended in another state."}}, "run_times": {"relaxation_and_ground_state": ["The learned potential PET-MAD, first guess at the structure, which DFT may not use (20 atoms): 14 s on 4 vCPUs (AMD EPYC).", "r²SCAN+rVV10 single point, 2 runs (20 atoms): 5 s (18 k-points, spin-polarised) and 12 s (72 k-points) on 16 vCPUs.", "r²SCAN+rVV10 relaxation (20 atoms, 18 k-points, 5 steps): 21 s on 16 vCPUs (Intel Xeon).", "r²SCAN+rVV10 single point with band energies, 2 runs (20 atoms, 24 k-points): 7 s (bands at 10 k-points) and 20 s (bands at 53 k-points) on 16 vCPUs.", "Together these used 18 vCPU-minutes."]}}